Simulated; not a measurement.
{"formula": "CdTeO3", "space_group": "Pnma", "property": "relaxed structure and ground state", "method": {"name": "B3LYP", "program": "dft", "in_general": "The crystal is relaxed with density functional theory in a plane-wave PAW code, using B3LYP, a hybrid functional that was fitted to molecules, with a fifth of exact exchange, with spin. DFT starts from a learned potential's guess (PET-MAD or PET-OMat) where that lies near the starting structure, and from the starting structure too where the guess goes far. A few collinear magnetic orders are tried wherever a moment survives, and the relaxation keeps the starting symmetry unless such an order lowers it. All this is at 0 K, for perfectly ordered crystals, without zero-point energy, spin–orbit coupling, a Hubbard U or long-range dispersion forces. Here r²SCAN relaxes each crystal first and searches its magnetic orders. B3LYP then relaxes it again on a coarser k-mesh, and its energy is corrected to the usual mesh by the change that r²SCAN shows between the two. In HSE06, where we tested it, that leaves an error of about 2 meV per atom in an insulator, and up to 20 in a metal. Where both functionals give a crystal no moments and a gap of over 0.15 eV, and r²SCAN shows that the coarser mesh displaces its structure, that is corrected in the same way."}, "structure": {"cell": {"a": 7.792, "b": 14.604, "c": 11.399}, "sites": [["Cd", "8d", 0.0168, -0.0017, 0.2387], ["Cd", "8d", 0.1943, 0.1311, 0.9897], ["Te", "4c", 0.1719, 0.25, 0.2343], ["Te", "4c", 0.4613, 0.25, 0.7313], ["Te", "8d", 0.1981, 0.0813, 0.5027], ["O", "4c", 0.1643, 0.25, 0.8672], ["O", "4c", 0.3229, 0.25, 0.106], ["O", "8d", -0.0285, 0.6495, 0.3238], ["O", "8d", 0.0443, 0.1505, 0.1756], ["O", "8d", 0.0866, 0.5907, 0.0767], ["O", "8d", 0.1355, 0.5245, 0.5879], ["O", "8d", 0.2412, 0.5045, 0.8711]], "relaxed_in": "B3LYP", "starting_structure": "a measured one from the Crystallography Open Database", "before_relaxation": {"space_group": "Pnma", "cell": {"a": 7.458, "b": 14.522, "c": 11.046}, "sites": [["Cd", "8d", 0.0352, 0.0007, 0.2329], ["Cd", "8d", 0.2169, 0.133, 0.98], ["Te", "4c", 0.1909, 0.25, 0.2336], ["Te", "4c", 0.4254, 0.25, 0.7301], ["Te", "8d", 0.194, 0.085, 0.5002], ["O", "4c", 0.16, 0.25, 0.8448], ["O", "4c", 0.3478, 0.25, 0.0982], ["O", "8d", 0.0145, 0.6492, 0.3335], ["O", "8d", 0.0596, 0.1525, 0.1743], ["O", "8d", 0.0875, 0.5951, 0.074], ["O", "8d", 0.1376, 0.5192, 0.5932], ["O", "8d", 0.2314, 0.508, 0.8686]]}}, "values": {"volume_Å3_per_atom": 16.21, "density_g_per_cm3": 5.9, "formation_energy_eV_per_atom": -1.127, "band_gap_eV": 4.23, "least_direct_gap_eV": 4.31, "magnetic_order": "none"}, "measured": ["Measured at 293 K: a = 7.458 Å, b = 14.522 Å and c = 11.046 Å (Poupon et al., Dalton Transactions, 2017; COD 7041643). The relaxed volume is 8.4% larger. In the measured cell, the relaxed fractional coordinates put the farthest atom 0.34 Å from its measured place."], "notes_on_the_results": {"notes": ["Relaxed CdTeO₃: space group Pnma, 80 atoms in the primitive cell, 16.21 Å³ per atom, 5.90 g/cm³", "Neighbours: Cd1 and Cd2 have 6 O at 2.24 to 2.44 Å. Te1, Te2 and Te3 have 3 O at 1.88 to 1.94 Å [TeO₃ trigonal pyramid]. O1, O2, O4, O5 and O6 have 1 Te at 1.88 to 1.94 Å and 2 Cd at 2.24 to 2.44 Å. O3 has 1 Te at 1.88 Å and 1 Cd at 2.39 Å (Te–O–Cd 116°). O7 has 1 Te at 1.93 Å and 3 Cd (1 at 2.37, 1 at 2.42 and 1 at 2.43 Å). The shortest Cd–Cd distance is 3.47 Å.", "Formation energy: −1.127 eV per atom, from hcp Cd (space group P6_3/mmc), trigonal Te (space group P3_121) and O₂ molecules.", "Magnetism: no moments.", "r²SCAN had relaxed the crystal to 15.12 Å³ per atom.", "Band gap (B3LYP): 4.23 eV, indirect, from Γ to a point near k = (0.3, 0, 0). At their nearest, the two edges' k-points lie 0.24 Å⁻¹ apart. The least direct gap is 4.31 eV, at a point near k = (0.19, 0, 0). On this structure r²SCAN's gap is 3.07 eV, and its least direct gap is 3.15 eV. Here k is in the reciprocal axes of the conventional cell."]}, "run_times": {"this_calculation": ["The learned potential PET-MAD, first guess at the structure, which DFT may not use (80 atoms): 26 s on 4 vCPUs (AMD EPYC).", "r²SCAN single point, 3 runs (80 atoms): from 27 s to 86 s (both of those: 36 k-points) on 16 vCPUs, summing to 2.4 min.", "r²SCAN single point (80 atoms, 4 k-points): 28 s on 4 vCPUs (AMD EPYC).", "r²SCAN relaxation (80 atoms, 12 k-points, 8 steps): 41 s on 16 vCPUs (AMD EPYC).", "B3LYP relaxation (80 atoms, 4 k-points, 11 steps): 3.6 min on 32 vCPUs (AMD EPYC).", "r²SCAN single point with band energies, 4 runs (80 atoms, 12 k-points): from 19 s (bands at 8 k-points) to 69 s (bands at 53 k-points) on 16 vCPUs, summing to 3.0 min.", "B3LYP single point with band energies (80 atoms, 4 k-points, bands at 2 k-points): 1.7 min on 32 vCPUs (AMD EPYC).", "Together these used 4.5 vCPU-hours."]}}